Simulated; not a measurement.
{"material": "amorphous Y₆₅Zr₁₉Hf₁₀Ta₆ oxide", "nominal_atomic_percent": {"Hf": 3.7, "O": 63.03, "Ta": 2.22, "Y": 24.03, "Zr": 7.02}, "how_its_cells_were_made": "The learned potential PET-MAD-S 1.6 cooled 6 melts of about 100 atoms (starting temperature 3500 to 4300 K) at 85 to 700 K/ps, with its pressure corrected to DFT's, to 45% of their starting temperature, and then to 300 K in a few ps. VASP, in r²SCAN+rVV10 without spin, then relaxed each glass's atoms and volume at 0 K. Springs kept the hot anions from pairing. So fast a quench leaves more disorder than a real glass has, and the composition may really crystallise or unmix.", "cell": "Number 3 of 6. One cell's values scatter about the glass's.", "atoms_in_the_cell": {"Hf": 3, "O": 65, "Ta": 3, "Y": 25, "Zr": 7}, "structure": {"method": "A learned potential's quench, last relaxed in r²SCAN+rVV10 by our DFT code.", "cubic_cell_side_angstrom": 11.228, "positions_angstrom": {"Hf": [[1.99, 1.56, 8.0], [0.9, 7.13, 4.35], [6.57, 2.29, 4.22]], "O": [[9.44, 7.41, 2.58], [10.89, 8.64, 8.41], [8.83, 7.17, 9.64], [8.58, 3.55, 4.53], [3.12, 9.52, 1.28], [8.52, 3.77, 7.58], [8.66, 9.23, 0.67], [11.21, 10.5, 0.51], [10.45, 1.2, 3.54], [2.55, 0.41, 3.3], [1.64, 3.48, 8.89], [1.93, 5.57, 5.16], [9.81, 1.3, 6.52], [1.88, 2.99, 4.12], [1.84, 10.61, 8.29], [0.15, 4.04, 6.71], [9.5, 9.92, 3.09], [4.4, 4.95, 2.96], [3.12, 3.05, 6.85], [2.87, 7.21, 3.32], [6.58, 10.52, 8.11], [2.37, 0.95, 0.67], [0.69, 8.66, 2.78], [8.9, 2.34, 9.75], [8.5, 0.58, 0.83], [9.13, 5.02, 1.42], [6.46, 5.42, 7.96], [1.27, 1.06, 6.18], [10.76, 2.33, 0.59], [4.36, 4.25, 10.15], [5.98, 1.86, 8.73], [10.7, 3.73, 3.02], [1.96, 3.67, 1.52], [0.26, 1.24, 9.08], [3.83, 5.71, 7.69], [6.48, 8.11, 1.78], [4.22, 0.3, 6.86], [10.33, 5.05, 9.85], [4.01, 6.77, 0.68], [2.03, 8.25, 10.05], [4.27, 8.61, 7.02], [0.8, 5.93, 2.57], [4.33, 10.32, 9.97], [3.48, 1.44, 9.29], [9.21, 10.97, 8.92], [4.58, 2.31, 0.91], [5.69, 10.7, 1.27], [4.88, 1.4, 3.65], [6.87, 3.32, 2.48], [7.05, 8.05, 6.84], [1.33, 6.43, 8.16], [4.62, 9.19, 4.24], [7.66, 6.2, 4.14], [7.67, 0.88, 3.19], [10.89, 7.64, 0.38], [7.24, 9.66, 4.14], [1.45, 8.68, 5.51], [5.86, 3.36, 5.83], [6.92, 5.42, 11.18], [1.45, 5.8, 10.9], [9.37, 9.62, 6.24], [10.33, 6.5, 4.92], [5.17, 7.53, 9.35], [7.07, 0.84, 5.75], [5.41, 6.37, 5.62]], "Ta": [[10.38, 9.11, 1.61], [4.99, 0.22, 8.6], [5.39, 7.11, 7.4]], "Y": [[3.38, 6.2, 9.87], [8.18, 7.01, 0.76], [5.48, 4.32, 1.1], [5.85, 10.02, 5.82], [8.7, 8.13, 4.63], [4.95, 3.7, 7.98], [1.96, 7.45, 1.17], [4.97, 8.69, 0.2], [11.21, 4.6, 0.8], [3.22, 1.61, 5.1], [10.95, 10.79, 7.43], [2.14, 8.54, 7.64], [10.57, 3.3, 8.59], [7.36, 4.9, 5.95], [2.82, 2.89, 10.85], [5.15, 7.1, 3.56], [8.9, 2.41, 2.12], [8.06, 5.03, 9.44], [10.87, 2.72, 5.09], [7.97, 1.46, 7.79], [8.52, 8.94, 8.31], [8.96, 0.08, 4.78], [0.96, 1.72, 2.3], [2.07, 10.43, 10.57], [2.64, 9.5, 3.66]], "Zr": [[2.46, 4.74, 3.22], [9.83, 0.8, 10.63], [9.42, 5.34, 3.38], [4.14, 0.64, 1.81], [11.16, 7.02, 9.66], [7.46, 10.28, 2.08], [1.93, 4.82, 7.06]]}}, "density": {"method": "The volume that VASP's r²SCAN+rVV10 gave after the learned potential's quench.", "known_error": "It was 4% from the measured density (root mean square) in 45 oxide glasses and dense films.", "g_per_cm3": 5.84}, "thermal_conductivity": {"method": "Calculated by the harmonic theory of Allen and Feldman, in r²SCAN+rVV10 without spin, by our plane-wave PAW DFT code. That relaxed the cell's atoms again at its volume, to 0.003 eV/Å, and found its force constants by perturbation theory, at 500 eV and Γ. They were interpolated to 4×4×4 wavevectors, with the long-ranged forces of the Born charges. A mode's diffusivity sums its couplings to the others by the heat flux, and we gave that sum's delta function a Gaussian's standard deviation of 1 meV, which is four spacings of the lower half of the modes. The modes have Bose–Einstein statistics, and the structure is frozen at every temperature. Anharmonicity, the long free paths of sound waves, any electrons' heat and a film's interfaces are left out.", "known_error": "It usually reads low, and it failed its check on films. For about 55 bulk oxide glasses at room temperature, it gave a median 0.8 of the measured value, and 0.65 to 1.1 for eight in ten. About a quarter of those were measured as diffusivities, which we multiplied by our own heat capacities. For 19 oxide and nitride films the median was 0.8 too, but that range was 0.5 to 1.6, and it predicted the changes between one laboratory's films no better than assuming none. In–Zn and In–Ga–Zn oxides read 0.45 to 0.75, and no oxide of Hf or Zr could be checked. Other temperatures are nearly unchecked, and the cold values can be much lower still, as Si₃N₄'s was at 100 K.", "at_300_k_w_per_m_k": 0.891, "along_x_y_and_z_at_300_k_w_per_m_k": [0.903, 0.91, 0.861], "by_temperature_w_per_m_k": {"100 K": 0.457, "150 K": 0.633, "200 K": 0.754, "250 K": 0.835, "300 K": 0.891, "400 K": 0.958, "500 K": 0.994, "600 K": 1.02}}, "dielectric_response": {"method": "Perturbation theory in r²SCAN+rVV10 by our DFT code, on a shifted 2×2×2 mesh, with the ions' part from the harmonic modes at Γ. One soft mode can dominate that part in a cell.", "known_error": "These weren't themselves checked against measurements. In 356 oxide cells both constants were a median 2% above those of a method in VASP, whose static constant erred by about 25% against measured oxides. That one was 1.6 to 1.8 times too high for five of nine films with much La or Zr, and only 0.4 to 0.6 of the four highest measured constants, those of Nb₂O₅, SrTa₂O₆, LaLuO₃ and a bismuth borate.", "electronic_dielectric_constant": 4.13, "static_dielectric_constant": 20.0, "mean_born_charges_e": {"Hf": 4.66, "O": -2.48, "Ta": 5.86, "Y": 3.79, "Zr": 4.94}}, "notes_on_the_results": {"remarks": ["2 of the 6 melts showed Bragg peaks at first, and ended amorphous only when cooled again, faster."]}, "run_times": ["r²SCAN+rVV10 relaxation, perturbation theory with a field and Allen–Feldman sums in our DFT code (103 atoms): 768 s on 16 vCPUs (AMD EPYC)."]}